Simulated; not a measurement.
{"formula": "LaAuGa", "space_group": "Pnma", "property": "orbital make-up of the electronic states", "method": {"name": "r²SCAN, with Löwdin's projections of the states", "program": "our DFT code", "known_error": "In our tests on 61 crystals, our DFT code and VASP agreed within 0.05 eV on a centre and 1 point on a share nine times in ten, but another choice of orbitals often changes a share by 10 to 60% of itself, and typically moves a centre by 0.1 eV, or by 0.3 for an early metal's d and 0.7 for a metal's p."}, "notes": ["Our DFT code projects the states on free atoms' orbitals, made orthogonal by Löwdin's method, and our own script averages over energy, so counts and shares are approximate.", "A shell's centre is the mean energy of the middle 80% of its filled states, over all its element's atoms, and its marks are the means around their 10% and 90% points. Its count includes its share of the bonds, so a formally empty shell has one too.", "Energies are from the Fermi level, and states are counted down to −12 eV, or −17 for La 5d, Ga 4s and Ga 4p. A shell may have gaps between its marks, so its centre is a mean and needn't be a level. Weight in a distant band can pull a mark far out, and the centre too.", "Densities of states are of both spins, and are converged to about 5%, except beside narrow peaks and in dips. Those at the Fermi level are averaged over about 0.1 eV, so beside a steep edge they take in its tail.", "The rest of the states lies in shells that aren't named, such as most elements' outer s, or in no orbital, as between the atoms. Most metals' empty p shells aren't projected on, so their neighbours' counts and shares take in part of that weight.", "The d shell of La is wide enough to take in part of the neighbours' states, so its weight in the filled states and at the Fermi level can be too high.", "The f shell of La is empty in the free atom, so its count is mixed in from other states, and its weight in the filled states and at the Fermi level depends much on the projection.", "These states are calculated without spin–orbit coupling, which would split Au 5d."], "values": {"filled_shells": {"La 5d": {"electrons_per_atom": 2.1, "centre_eV": -2.47, "lower_mark_eV": -6.4, "upper_mark_eV": -0.2}, "La 4f": {"electrons_per_atom": 0.2, "centre_eV": -1.73, "lower_mark_eV": -5.1, "upper_mark_eV": -0.1}, "Au 5d": {"electrons_per_atom": 9.5, "centre_eV": -4.88, "lower_mark_eV": -5.6, "upper_mark_eV": -4.0}, "Ga 4s": {"electrons_per_atom": 1.3, "centre_eV": -6.16, "lower_mark_eV": -7.8, "upper_mark_eV": -2.3}, "Ga 4p": {"electrons_per_atom": 2.3, "centre_eV": -2.04, "lower_mark_eV": -5.3, "upper_mark_eV": -0.2}}, "states_at_the_fermi_level_per_eV_per_atom": 0.84, "mean_states_per_eV_per_atom_in_ranges_from_the_fermi_level": {"−1.5 to 0 eV": 0.65, "−0.3 to 0 eV": 0.88, "0 to 0.3 eV": 0.56, "0 to 1.5 eV": 0.57}, "shares_at_the_fermi_level_percent": {"Ga 4p": 42, "La 5d": 38, "La 4f": 6, "Au 5d": 6, "Ga 4s": 1, "the rest": 8}, "states_at_the_fermi_level_per_eV_per_atom_of_its_element": {"La 5d": 0.94, "La 4f": 0.14, "Au 5d": 0.14, "Ga 4s": 0.029, "Ga 4p": 1.06}}, "structure": {"cell": {"a": 7.648, "b": 4.628, "c": 7.905}, "sites": [["La", "4c", 0.0038, 0.25, 0.2179], ["Au", "4c", 0.2866, 0.25, 0.9167], ["Ga", "4c", 0.1958, 0.25, 0.5838]], "relaxed_in": "r²SCAN", "starting_structure": "a calculated one from the Alexandria database"}, "ground_state": {"method": "r²SCAN", "program": "our DFT code", "energy_above_hull_meV_per_atom": 43, "magnetic_order": "none"}, "notes_on_the_results": {"notes": ["Within 1.5 eV of the Fermi level the density of states, per eV and atom and averaged over about 0.1 eV, is highest (1.04) at +0.90 eV. Within 1.5 eV of the Fermi level it is lowest (0.26) at the lower end of that range.", "The remaining notes are on the crystal's structure and ground state.", "The crystal lies 43 meV per atom above another structure of this formula, one from Alexandria in space group Imm2."]}, "run_times": {"this_property": ["Our DFT code, r²SCAN single point with density of states (12 atoms, 200 k-points, 1,134-point k-mesh for the density of states): 63 s on 16 vCPUs (Intel Xeon)."]}}